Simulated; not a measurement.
{"formula": "CuCrO2", "space_group": "R-3m", "property": "the elastic constants, and the bulk, shear and Young's moduli", "method": {"name": "small strains, starting from the crystal as relaxed in BLYP", "program": "our DFT code", "run_in": "BLYP", "as_run": ["Our DFT code strained the relaxed crystal, in BLYP."], "by_quantity": ["bulk modulus: BLYP, Hill's mean"], "in_general": "The cell is strained slightly along each independent direction, its atoms are relaxed, and the elastic constants are read from the stresses, in the ground state's own method and magnetic order. The moduli are Hill's means for a dense polycrystal at 0 K. They say how a perfect crystal gives at first, and nothing of when it yields or breaks. Our DFT code, VASP or ABINIT gives the forces and stresses, and our own scripts fit the constants to them. Outside our DFT code they also relax the atoms, and they correct VASP's stress for its cutoff."}, "notes": ["Our DFT code strained the relaxed crystal, in BLYP."], "values": {"bulk_modulus_in_GPa": 142, "shear_modulus_in_GPa": 55, "Young's_modulus_in_GPa": 147}, "structure": {"cell": {"a": 3.029, "c": 17.377}, "sites": [["Cu", "3a", 0, 0, 0], ["Cr", "3b", 0, 0, 0.5], ["O", "6c", 0, 0, 0.1078]], "relaxed_in": "BLYP", "starting_structure": "a measured one from the Crystallography Open Database"}, "notes_on_the_results": {"notes": ["Elastic constants in GPa (atoms relaxed under strains of about 1%, x along a and y in the plane of a and b, averaged over magnetic domains): C₁₁ = 195, C₁₂ = 65.6, C₁₃ = 116, C₃₃ = 407, C₄₄ = 35.8, C₁₄ = −4.6.", "A polycrystal, by Hill's mean: bulk modulus 142 GPa, shear modulus 55.4 GPa, Young's modulus 147 GPa, Poisson's ratio 0.33."]}, "run_times": {"this_calculation": ["Our DFT code, BLYP relaxation in a fixed cell for the elastic constants, 9 runs (16 atoms, 120 k-points, spin-polarised): from 10 s (1 step) to 2.8 min (5 steps) on 16 vCPUs (AMD EPYC), summing to 6.6 min."]}}